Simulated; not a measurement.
{"formula": "Nb8Co2RhSb4", "space_group": "I-42m", "property": "plasma frequency and Fermi velocity", "method": {"name": "r²SCAN", "program": "The DFT code and BoltzTraP2 26.3.1", "known_error": "In our tests on 28 metals, its plasma frequencies missed the measured ones by 13% in the median and were mostly too high, most of all in the magnets Fe and FeSn, at 1.7 and 2.6 times the measured."}, "notes": ["BoltzTraP2 interpolated the bands from 863 irreducible k-points. The sums over the Fermi surface are at 300 K, without spin–orbit coupling. The plasma frequency is Drude's, unscreened. All electrons are taken to have one mean free path λ, which isn't calculated. Correlations that make electrons heavier are left out.", "These are the figures of the magnetic order that is given, and can change much with that order.", "The remaining notes are on the crystal's structure and ground state.", "r²SCAN puts the magnetic metals Cr, Fe and Co too low in energy beside many of their compounds, so one that has been made can seem unstable, most of all where that element is among its competing phases.", "r²SCAN can give a metal moments that are too large, or that the real one lacks, and can choose the wrong order."], "values": {"plasma_frequency_eV": 1.89, "rms_fermi_velocity_1e5_m_per_s": 1.86, "resistivity_times_mean_free_path_1e-16_ohm_m2": 28.5, "lowest_plasma_frequency_eV": 1.8, "highest_plasma_frequency_eV": 2.06, "resistivity_times_mean_free_path_along_best_axis_1e-16_ohm_m2": 22.7, "resistivity_times_mean_free_path_along_worst_axis_1e-16_ohm_m2": 32.6}, "structure": {"cell": {"a": 10.447, "c": 4.949}, "sites": [["Nb", "16j", 0.0815, 0.2957, 0.2411], ["Co", "4c", 0, 0.5, 0], ["Rh", "2a", 0, 0, 0], ["Sb", "8i", 0.1477, 0.1477, 0.722]], "relaxed_in": "r²SCAN", "starting_structure": "a calculated one, made by putting other elements into a structure from the Materials Project or the Crystallography Open Database and relaxing it with the learned potential PET-OMat"}, "ground_state": {"method": "r²SCAN", "program": "dft", "energy_above_hull_meV_per_atom": 76, "magnetic_order": "antiferromagnetic"}, "notes_on_the_results": {"notes": ["The plasma frequency is 1.80 eV in the ab plane and 2.06 along c, with a root mean square of 1.89. On their own k-mesh, these sums have 0.71 states per eV and atom at the Fermi level.", "The resistivity times λ is 32.6 × 10⁻¹⁶ Ω m² in the ab plane and 22.7 along c, with a harmonic mean of 28.5."]}, "run_times": {"this_property": ["r²SCAN single point with band energies, 8 runs (15 atoms, 320 k-points, spin-polarised): from 52 s (bands at 59 k-points) to 2.9 min (bands at 320 k-points) on 16 vCPUs (AMD EPYC), summing to 17 min.", "BoltzTraP2, band interpolation and Boltzmann transport, 4 runs (15 atoms, 16 bands): from 4 s (59 irreducible k-points) to 10 s (863 irreducible k-points) on 4 vCPUs (AMD EPYC), summing to 26 s.", "Together these used 4.6 vCPU-hours."]}}